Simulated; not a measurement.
{"formula": "Ra3MnPaS6", "space_group": "R-3c", "property": "magnetic ground state among collinear orders", "method": {"name": "r²SCAN+rVV10", "program": "dft", "known_error": "On compounds of Ce, Yb and the actinides in our tests, it told rightly whether a magnet has a net moment or is an antiferromagnet in 29 of 41, and gave moments to 30 of 43 that have no magnetic order."}, "notes": ["The moments are spins alone, and a site's is that within a sphere whose radius is about 0.4 of its atom's shortest bond.", "The values with spin–orbit coupling rest on a further run, with no atom moved and the spins started along c. All the others leave it out.", "Nearly all the compounds of Ra from which the hull is built are copies of like elements' compounds, so a missing competing phase is likelier than usual.", "Few compounds of Pa have been made, so a missing competing phase is likelier than usual.", "A partly filled 5f shell has several states in r²SCAN, and a calculation can end in one that is up to 0.1 eV per atom above the lowest, with another gap and another ranking of the magnetic orders.", "The moments on protactinium are the spins alone, without the orbital moment, which opposes the spin and is usually as large or larger. The real moments on protactinium, and their order, may be quite different, or they may vanish.", "r²SCAN puts the filled 5f levels of protactinium too high and the empty ones too low, so the real gap may be much wider than r²SCAN's.", "With spin–orbit coupling a gap in r²SCAN+rVV10 is usually too narrow, so it needn't be nearer the real one than the gap without."], "caution": "Some of these results are doubtful; see the notes after them.", "values": {"magnetic_order": "antiferromagnetic", "kind_of_order_is_decided_in_this_method": true, "net_moment_μB_per_formula_unit": 0.0, "site_moments_μB": {"Mn": [4.33, -4.33], "Pa": [0.89, -0.89]}, "with_spin_orbit": {"sizes_of_spin_moments_μB": {"Mn": 4.33, "Pa": 0.85}}, "without_it_on_the_same_k_points": {"sizes_of_spin_moments_μB": {"Mn": 4.33, "Pa": 0.89}}, "list_of_orders": [{"order": "the ground state's order (spins opposed in none of the Mn–Pa pairs at 3.45 Å, 2/3 at 7.22 Å and 2/3 of the Mn–Mn pairs at 7.49 Å)", "energy_meV_per_magnetic_atom": -1.4}, {"order": "parallel spins", "energy_meV_per_magnetic_atom": 0}, {"order": "spins opposed in 1/4 of the Mn–Pa pairs at 3.45 Å, 5/12 at 7.22 Å and half of the Mn–Mn pairs at 7.49 Å", "energy_meV_per_magnetic_atom": 1.3}, {"order": "Mn opposed to Pa (spins opposed in all of the Mn–Pa pairs at 3.45 Å, all at 7.22 Å and none of the Mn–Mn pairs at 7.49 Å)", "energy_meV_per_magnetic_atom": 11.1}]}, "structure": {"cell": {"a": 12.35, "c": 13.813}, "sites": [["Ra", "18e", 0.3795, 0, 0.25], ["Mn", "6b", 0, 0, 0], ["Pa", "6a", 0, 0, 0.25], ["S", "36f", 0.024, 0.1765, 0.3825]], "relaxed_in": "r²SCAN+rVV10", "starting_structure": "a guess, made by putting other elements into another crystal's structure, with its cell estimated from like compounds, by learned potentials and a fit to DFT's volumes"}, "ground_state": {"method": "r²SCAN+rVV10", "program": "dft", "energy_above_hull_meV_per_atom": 0}, "notes_on_the_results": {"notes": ["By their coarse meshes of k-points, the list's energies can be several meV off.", "Spins are parallel out to 6.91 Å, and opposed in 2/3 of the Mn–Pa pairs at 7.22 Å and in 2/3 of the Mn–Mn pairs at 7.49 Å. The spins form alternating (110) layers, 6.2 Å apart.", "This is the lowest state found from ten collinear starts. The list's distances and energies, per Mn or Pa atom, are from rougher runs with fewer k-points, on the structure relaxed from parallel spins. With the full k-points, and relaxed only where that promised a gain, this state lies 1.3 meV per Mn or Pa atom below parallel spins. Relaxing this order promised next to no gain, so its structure is the one to which the parallel start relaxed. The list leaves out further states, from +1.4 up.", "The ground state's band edges weren't searched for again with spin–orbit coupling, so its gap with that may be too wide.", "A run with spin–orbit coupling can settle in several states, so it was started both afresh and from the saved density of a run without the coupling. The start from the density gives the values with the coupling, since it ended 101 meV per Pa atom below the fresh start, which had a gap of 0.34 eV. These starts can't rule out a still lower state. Each run that read the density was on the DFT code, and its time includes a repeat of the run that saved it."]}}